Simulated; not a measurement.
{"formula": "Ba3Au4", "space_group": "R-3", "property": "plasma frequency and Fermi velocity", "method": {"name": "r²SCAN", "program": "The DFT code and BoltzTraP2 26.3.1", "known_error": "In our tests on 28 metals, its plasma frequencies missed the measured ones by 13% in the median and were mostly too high, most of all in the magnets Fe and FeSn, at 1.7 and 2.6 times the measured."}, "notes": ["BoltzTraP2 interpolated the bands from 662 irreducible k-points. The sums over the Fermi surface are at 300 K, without spin–orbit coupling. The plasma frequency is Drude's, unscreened. All electrons are taken to have one mean free path λ, which isn't calculated. Correlations that make electrons heavier are left out."], "caution": "The crystal's structure or ground state is in some doubt; see the notes after the results.", "values": {"plasma_frequency_eV": 2.31, "rms_fermi_velocity_1e5_m_per_s": 3.2, "resistivity_times_mean_free_path_1e-16_ohm_m2": 31.7, "lowest_plasma_frequency_eV": 2.28, "highest_plasma_frequency_eV": 2.36, "resistivity_times_mean_free_path_along_best_axis_1e-16_ohm_m2": 30.3, "resistivity_times_mean_free_path_along_worst_axis_1e-16_ohm_m2": 32.4}, "structure": {"cell": {"a": 15.003, "c": 6.617}, "sites": [["Ba", "18f", 0.0445, 0.2074, 0.2394], ["Au", "3a", 0, 0, 0], ["Au", "3b", 0, 0, 0.5], ["Au", "18f", 0.0529, 0.4459, 0.3911]], "relaxed_in": "r²SCAN", "starting_structure": "a calculated one, made by putting other elements into a structure from the Materials Project or the Crystallography Open Database and relaxing it with the learned potential PET-OMat"}, "ground_state": {"method": "r²SCAN", "program": "dft", "energy_above_hull_meV_per_atom": 24, "magnetic_order": "none"}, "notes_on_the_results": {"notes": ["The plasma frequency is 2.28 eV in the ab plane and 2.36 along c, with a root mean square of 2.31. On their own k-mesh, these sums have 0.61 states per eV and atom at the Fermi level.", "The resistivity times λ is 32.4 × 10⁻¹⁶ Ω m² in the ab plane and 30.3 along c, with a harmonic mean of 31.7.", "The remaining notes are on the crystal's structure and ground state.", "Another structure of this formula, one built by analogy with a form of Ba₃PdAu₃, in space group Immm, lies 22 meV per atom below the crystal."]}, "run_times": {"this_property": ["r²SCAN single point with band energies, 7 runs (14 atoms, 128 k-points): from 14 s (bands at 32 k-points) to 2.5 min (bands at 662 k-points) on 16 vCPUs (Intel Xeon), summing to 6.7 min.", "BoltzTraP2, band interpolation and Boltzmann transport, 4 runs (14 atoms, 6 bands): from 2 s (32 irreducible k-points) to 4 s (662 irreducible k-points) on 4 vCPUs (AMD EPYC), summing to 11 s.", "Together these used 1.8 vCPU-hours."]}}